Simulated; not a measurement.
{"formula": "Y12Ni6Sn", "space_group": "Im-3", "property": "orbital make-up of the electronic states", "method": {"name": "r²SCAN, with Löwdin's projections of the states", "program": "our DFT code", "known_error": "In our tests on 61 crystals, our DFT code and VASP agreed within 0.05 eV on a centre and 1 point on a share nine times in ten, but another choice of orbitals often changes a share by 10 to 60% of itself, and typically moves a centre by 0.1 eV, or by 0.3 for an early metal's d and 0.7 for a metal's p."}, "notes": ["Our DFT code projects the states on free atoms' orbitals, made orthogonal by Löwdin's method, and our own script averages over energy, so counts and shares are approximate.", "A shell's centre is the mean energy of the middle 80% of its filled states, over all its element's atoms, and its marks are the means around their 10% and 90% points. Its count includes its share of the bonds, so a formally empty shell has one too.", "Energies are from the Fermi level, and states are counted down to −12 eV, or −17 for Y 4d, Sn 5s and Sn 5p. A shell may have gaps between its marks, so its centre is a mean and needn't be a level. Weight in a distant band can pull a mark far out, and the centre too.", "Densities of states are of both spins, and are converged to about 5%, except beside narrow peaks and in dips. Those at the Fermi level are averaged over about 0.1 eV, so beside a steep edge they take in its tail.", "The rest of the states lies in shells that aren't named, such as most elements' outer s, or in no orbital, as between the atoms. Most metals' empty p shells aren't projected on, so their neighbours' counts and shares take in part of that weight.", "The d shell of Y is wide enough to take in part of the neighbours' states, so its weight in the filled states and at the Fermi level can be too high.", "These states are calculated without spin–orbit coupling, which would split Sn 5p."], "caution": "The crystal's structure or ground state is in some doubt; see the notes after the results.", "structure": {"cell": {"a": 9.735}, "sites": [["Y", "24g", 0, 0.189, 0.3045], ["Ni", "12e", 0.1203, 0, 0.5], ["Sn", "2a", 0, 0, 0]], "relaxed_in": "r²SCAN", "starting_structure": "a calculated one from the Materials Cloud three-dimensional crystals database, as copied in the data set Massive Atomic Diversity"}, "values": {"filled_shells": {"Y 4d": {"electrons_per_atom": 2.1, "centre_eV": -1.58, "lower_mark_eV": -3.3, "upper_mark_eV": -0.2}, "Ni 3d": {"electrons_per_atom": 8.9, "centre_eV": -2.04, "lower_mark_eV": -2.8, "upper_mark_eV": -1.2}, "Sn 5s": {"electrons_per_atom": 1.4, "centre_eV": -7.52, "lower_mark_eV": -7.6, "upper_mark_eV": -5.7}, "Sn 5p": {"electrons_per_atom": 3.3, "centre_eV": -2.12, "lower_mark_eV": -3.3, "upper_mark_eV": -0.8}}, "states_at_the_fermi_level_per_eV_per_atom": 0.86, "mean_states_per_eV_per_atom_in_ranges_from_the_fermi_level": {"−1.5 to 0 eV": 0.91, "−0.3 to 0 eV": 0.94, "0 to 0.3 eV": 0.68, "0 to 1.5 eV": 0.98}, "shares_at_the_fermi_level_percent": {"Y 4d": 63, "Ni 3d": 16, "Sn 5p": 2, "the rest": 19}, "states_at_the_fermi_level_per_eV_per_atom_of_its_element": {"Y 4d": 0.85, "Ni 3d": 0.43, "Sn 5s": 0.015, "Sn 5p": 0.36}}, "ground_state": {"method": "r²SCAN", "program": "our DFT code", "energy_above_hull_meV_per_atom": 0, "magnetic_order": "ferromagnetic"}, "notes_on_the_results": {"notes": ["Within 1.5 eV of the Fermi level the density of states, per eV and atom and averaged over about 0.1 eV, is highest (1.86) at the lower end of that range. Within 1.5 eV of the Fermi level it is lowest (0.32) at +0.35 eV.", "The remaining notes are on the crystal's structure and ground state.", "DFT often gives a metal weak moments that the real one lacks, so this one's may not be real."]}, "run_times": {"this_property": ["Our DFT code, r²SCAN single point with density of states, 2 runs (19 atoms, 10×10×10 k-mesh for the density of states, spin-polarised): 70 s (5×5×5 k-mesh) and 93 s (8×8×8 k-mesh) on 16 vCPUs (AMD EPYC)."]}}